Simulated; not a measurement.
{"formula": "CaCrAs2O7", "space_group": "P2_1/c", "property": "effective masses", "method": {"name": "r²SCAN+U without spin–orbit coupling or phonons, as the bare bands' conductivity masses, averaged over each edge's carriers at 300 K", "program": "The DFT code and BoltzTraP2 26.3.1"}, "notes": ["A carrier's mass is the harmonic mean over directions.", "The distance to the next band is the least at one k-point, among the states within 0.1 eV of the edge.", "The moments are held in their order, which a real crystal may have lost at 300 K. Another order, even of nearly the same energy, can halve or double a heavy mass.", "Values are capped at 50 mₑ. A heavier mass is only rough, and the interpolation's noise can make it far too light.", "These masses can depend strongly on the U, and with the same U two codes differed by a quarter in one of our tests. Real carriers in such a crystal may hop as small polarons, which are left out.", "Coordinates of k are in the reciprocal axes of the conventional cell.", "The remaining notes are on the crystal's structure and ground state.", "In our tests on oxides, the gap in r²SCAN with a U missed measured ones by 0.5 eV on average, and was about as often too wide as too narrow.", "r²SCAN+U can choose the wrong magnetic order, or give one to a crystal that really has none."], "caution": "Some of these results are doubtful; see the notes after them.", "structure": {"cell": {"a": 7.405, "b": 9.036, "c": 9.456, "beta": 110.8}, "sites": [["Ca", "4e", 0.2453, 0.0647, 0.0809], ["Cr", "4e", 0.2863, 0.0552, 0.6743], ["As", "4e", 0.0731, 0.7379, 0.7592], ["As", "4e", 0.4686, 0.7078, 0.0377], ["O", "4e", 0.0559, 0.6361, 0.6079], ["O", "4e", 0.1321, 0.2336, 0.7031], ["O", "4e", 0.1512, 0.588, 0.269], ["O", "4e", 0.2435, 0.6443, 0.9135], ["O", "4e", 0.3693, 0.2028, 0.5487], ["O", "4e", 0.4681, 0.6193, 0.5961], ["O", "4e", 0.4968, 0.0824, 0.3246]], "relaxed_in": "r²SCAN+U (U = 1 eV on Cr)", "starting_structure": "a calculated one from the Materials Project"}, "values": {"electron_mass_mₑ": 0.53, "electron_masses_by_direction_mₑ": {"at 2° from [101]": 0.52, "at 12° from [10−1]": 0.53, "along b": 0.56}, "electron_density_of_states_mass_mₑ": 0.52, "effective_density_of_conduction_states_at_300_K_per_cm3": 9.4e+18, "conduction_bottom_at": "Γ", "distance_to_the_next_conduction_band_of_its_spin_eV": 0.69, "hole_mass_mₑ": 17, "hole_masses_by_direction_mₑ": {"along b": 9.0, "at 7° from the normal to the bc plane": 20, "at 7° from c": "over 50"}, "hole_density_of_states_mass_mₑ": 10, "effective_density_of_valence_states_at_300_K_per_cm3": 8.5e+20, "valence_top_at": "zone-boundary point k = (0, 0, 0.5)", "distance_to_the_next_valence_band_of_its_spin_eV": 0.0}, "ground_state": {"method": "r²SCAN+U", "program": "dft", "energy_above_hull_meV_per_atom": 113, "magnetic_order": "antiferromagnetic"}, "notes_on_the_results": {"notes": ["Holes, whose edge lies at the zone-boundary point k = (0, 0, 0.5): 9.03 mₑ along b, 20.4 at 7° from the normal to the bc plane and 72 at 7° from c, with a harmonic mean of 17.3. Their density-of-states mass, with all bands and valleys, is 10.5 mₑ. At the edge's own wavevector, the next band of its spin lies 0.13 eV lower. Among the states within 0.1 eV of the edge, that vertical distance falls to zero.", "The gap of these bands, 1.56 eV, is well under HSE06's, 2.72, but HSE06 can overstate the gaps of such compounds, so either may be the nearer."], "on_the_method": {"known_error": "We have no test on magnets or on bands as narrow as its holes', whose masses depend strongly on the functional and the U, and whose real carriers often hop as small polarons."}}, "run_times": {"this_property": ["r²SCAN+U single point with band energies, 5 runs (44 atoms, 72 k-points, spin-polarised): from 2.0 min (bands at 33 k-points) to 8.6 min (bands at 320 k-points) on 16 vCPUs (Intel Xeon), summing to 29 min.", "BoltzTraP2, band interpolation and Boltzmann transport (44 atoms, 6 bands, 295 irreducible k-points): 3 s on 4 vCPUs (AMD EPYC).", "Together these used 7.8 vCPU-hours."]}}